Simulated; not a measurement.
{"formula": "PdPtAl", "space_group": "P6_3/mmc", "property": "orbital make-up of the electronic states", "method": {"name": "r²SCAN, with Löwdin's projections of the states", "program": "our DFT code", "known_error": "In our tests on 61 crystals, our DFT code and VASP agreed within 0.05 eV on a centre and 1 point on a share nine times in ten, but another choice of orbitals often changes a share by 10 to 60% of itself, and typically moves a centre by 0.1 eV, or by 0.3 for an early metal's d and 0.7 for a metal's p."}, "notes": ["Our DFT code projects the states on free atoms' orbitals, made orthogonal by Löwdin's method, and our own script averages over energy, so counts and shares are approximate.", "A shell's centre is the mean energy of the middle 80% of its filled states, over all its element's atoms, and its marks are the means around their 10% and 90% points. Its count includes its share of the bonds, so a formally empty shell has one too.", "Energies are from the Fermi level, and states are counted down to −12 eV, or −17 for Al 3p. A shell may have gaps between its marks, so its centre is a mean and needn't be a level. Weight in a distant band can pull a mark far out, and the centre too.", "Densities of states are of both spins, and are converged to about 5%, except beside narrow peaks and in dips. Those at the Fermi level are averaged over about 0.1 eV, so beside a steep edge they take in its tail.", "The rest of the states lies in shells that aren't named, such as most elements' outer s, or in no orbital, as between the atoms. Most metals' empty p shells aren't projected on, so their neighbours' counts and shares take in part of that weight.", "These states are calculated without spin–orbit coupling, which would split Pt 5d."], "caution": "The crystal's structure or ground state is in some doubt; see the notes after the results.", "structure": {"cell": {"a": 4.274, "c": 5.503}, "sites": [["Pd", "2c", "1/3", "2/3", 0.25], ["Pt", "2a", 0, 0, 0], ["Al", "2d", "1/3", "2/3", 0.75]], "relaxed_in": "r²SCAN", "starting_structure": "a calculated one from the Alexandria database"}, "values": {"filled_shells": {"Pd 4d": {"electrons_per_atom": 9.3, "centre_eV": -3.52, "lower_mark_eV": -5.7, "upper_mark_eV": -1.5}, "Pt 5d": {"electrons_per_atom": 9.1, "centre_eV": -3.27, "lower_mark_eV": -5.8, "upper_mark_eV": -1.2}, "Al 3p": {"electrons_per_atom": 2.1, "centre_eV": -4.22, "lower_mark_eV": -7.3, "upper_mark_eV": -0.8}}, "states_at_the_fermi_level_per_eV_per_atom": 0.22, "mean_states_per_eV_per_atom_in_ranges_from_the_fermi_level": {"−1.5 to 0 eV": 0.65, "−0.3 to 0 eV": 0.28, "0 to 0.3 eV": 0.2, "0 to 1.5 eV": 0.27}, "shares_at_the_fermi_level_percent": {"Al 3p": 30, "Pt 5d": 28, "Pd 4d": 23, "the rest": 19}, "states_at_the_fermi_level_per_eV_per_atom_of_its_element": {"Pd 4d": 0.15, "Pt 5d": 0.18, "Al 3p": 0.19}}, "ground_state": {"method": "r²SCAN", "program": "our DFT code", "energy_above_hull_meV_per_atom": 91, "magnetic_order": "none"}, "notes_on_the_results": {"notes": ["Within 1.5 eV of the Fermi level the density of states, per eV and atom and averaged over about 0.1 eV, is highest (1.48) at the lower end of that range. Within 1.5 eV of the Fermi level it is lowest (0.20) at +0.25 eV.", "The remaining notes are on the crystal's structure and ground state.", "The crystal lies 91 meV per atom above another structure of this formula, one from our own calculations in space group Pnma."]}, "run_times": {"this_property": ["Our DFT code, r²SCAN single point with density of states (6 atoms, 700 k-points, 3,888-point k-mesh for the density of states): 34 s on 4 vCPUs (Intel Xeon)."]}}